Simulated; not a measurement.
{"formula": "ScPaGe2O8", "space_group": "I-4m2", "property": "band gap", "method": {"name": "HSE06, without phonons or spin–orbit coupling, but for the values that name the coupling", "program": "dft", "known_error": "In our three tests on gaps that end in an empty f level, HSE06 without spin–orbit coupling lay 0 to 1.1 eV above the measured optical gap."}, "notes": ["The change that spin–orbit coupling makes to the gap is from HSE06 made self-consistent with it.", "Coordinates of k are in the reciprocal axes of the conventional cell.", "The remaining notes are on the crystal's structure and ground state.", "Few compounds of Pa have been made, so a missing competing phase is likelier than usual."], "values": {"band_gap_eV": 5.11, "gap_type": "indirect, but nearly direct", "valence_top_at": "zone-boundary point k = (0.5, 0, 0.5)", "conduction_bottom_at": "Γ", "least_direct_gap_eV": 5.12, "least_direct_gap_at": "zone-boundary point k = (0.5, 0, 0.5)", "band_gap_with_spin_orbit_eV": 4.75, "gap_type_with_spin_orbit": "indirect", "least_direct_gap_with_spin_orbit_eV": 4.83}, "structure": {"cell": {"a": 6.847, "c": 6.383}, "sites": [["Sc", "2a", 0, 0, 0], ["Pa", "2c", 0, 0.5, 0.25], ["Ge", "2b", 0, 0, 0.5], ["Ge", "2d", 0, 0.5, 0.75], ["O", "8i", 0.1853, 0, 0.6864], ["O", "8i", 0.3099, 0, 0.0651]], "relaxed_in": "r²SCAN", "starting_structure": "a calculated one from the Alexandria database"}, "ground_state": {"method": "r²SCAN", "program": "dft", "energy_above_hull_meV_per_atom": 41, "band_gap_eV": 3.67, "band_gap_with_spin_orbit_eV": 3.29, "magnetic_order": "none"}, "run_times": {"this_property": ["HSE06 single point with band energies, 2 runs (12 atoms): 22 s (3×3×3 k-mesh, bands at 3 k-points) and 25 s (32 k-points, bands at 2 k-points) on 16 vCPUs (Intel Xeon).", "HSE06+SOC single point with band energies (12 atoms, 3×3×3 k-mesh, bands at 3 k-points): 2.2 min on 16 vCPUs (Intel Xeon).", "Together these used 48 vCPU-minutes."]}}